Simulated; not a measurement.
{"reaction": "TiCl3(OSiH3) → TiCl3 + OSiH3", "what": "Loss of OSiH3 from trichloro(siloxo)titanium as a radical, in the gas", "ligands": {"OSiH3": "siloxo"}, "about": "Each species is calculated as one uncharged molecule in vacuum, in its lowest form found, whatever its form in a real solid, liquid or vapour. Molecules are chosen to fill series, and some have never been made.", "series": ["Loss of OSiH3 from MCl3(OSiH3) as a radical, in the gas", "Loss of X from TiCl3X as a radical, in the gas"], "method": {"program": "The DFT code, in Gaussian basis sets, with all electrons and scalar relativity (X2C).", "structures": "Shapes, conformers and spins were searched with the learned potential OrbMol-v2. The lowest few of each spin were then relaxed in PBE0-D3(BJ), which also gave the harmonic vibrations. That used x2c-TZVPPall on C and H, and the energies' basis on other atoms.", "energies": "Single points on those structures, each with a search for lower electronic states, in x2c-TZVPPall (quadruple zeta from K on) with added diffuse functions, and with no counterpoise correction. Open shells are unrestricted, and so is a singlet where that lowers it. Each species has the spin that is lowest in ωB97M-V, which is the main method. ωB97M(2) is a double hybrid. Its second-order term can fail badly for a partly filled d shell, above all in the first row.", "CCSD(T)": "On restricted Hartree–Fock orbitals, in x2c-TZVPPall, plus MP2's change on going to x2c-QZVPPall with added diffuse functions. Hf to Hg instead have cc-pwCVTZ-PP and cc-pwCVQZ-PP, with core potentials. The valence is correlated, with any shells just under it, and the rest is frozen. It isn't extrapolated to a complete basis.", "thermal_terms": "An ideal gas at 1 bar, of rigid rotors with PBE0-D3(BJ)'s unscaled harmonic vibrations. The entropy of modes under about 100 cm⁻¹ is damped by Grimme's formula. Only one conformer counts, so entropies and free energies of floppy molecules are rough. All the methods share these terms, and the spin–orbit shift.", "charges_and_bond_orders": "Intrinsic charges and spin populations come from the DFT code's own form of intrinsic atomic orbitals, and bond orders are Wiberg–Mayer indices in similar orbitals.", "spin_orbit_coupling": "Only degenerate radicals' first-order lowering is counted, from their PBE0 orbitals, or for a free atom from the DFT code's built-in PBE atom."}, "check_against_measurements": "This reaction counts as unchecked, as the check had too few cases like it. On 30 measured transition metals' bond enthalpies (nearly all to F, Cl or methyl, and none of them to Zr or Hf), ωB97M-V is off by a mean of 18 kJ/mol (4.8%), and passes the marks that were set beforehand.", "check_of_the_search": "Of 139 random reactions that were searched again, with 2.5 times the effort and other random starts, 0 of 263 species and 2 of 32 saddles came out over 4 kJ/mol lower. The largest fall in a barrier was 41 kJ/mol (13%). The reaction enthalpies moved by a mean of 0.1 kJ/mol (0.04%). That leaves out 1 whose repeat hadn't ended.", "doubts": ["Some of these results are doubtful; see the notes after them."], "products_less_reactants": {"enthalpy_at_298_K_kJ_per_mol": {"ωB97M-V": 433.1, "PBE0-D3(BJ)": 439.2, "r²SCAN-D4": 465.1, "ωB97M(2)": 464.9, "CCSD(T)": 470.6}, "agreement": "The 5 values agree on its sign. They span 37 kJ/mol, or 9% of ωB97M-V's.", "its_parts_kJ_per_mol": {"ωB97M-V electronic energy": 444.0, "spin–orbit shift": -0.7, "PBE0-D3(BJ) zero-point energy": -11.3, "heating to 298 K": 1.1}, "PBE0-D3(BJ)_entropy_at_298_K_J_per_mol_K": 169, "ωB97M-V_Gibbs_energy_at_1_bar_kJ_per_mol": {"298 K": 383, "500 K": 347, "700 K": 311}, "D3(BJ)_dispersion's_part_of_PBE0's_value_kJ_per_mol": 11.0}, "the_broken_bond_in_PBE0-D3(BJ)": {"ligand": "OSiH3", "distances_Å": {"Ti–O": 1.742}, "bond_order": 1.13, "relaxed_force_constant_N_per_m": 472, "ligand's_intrinsic_charge_e": -0.26, "ligand's_Bader_charge_e": -0.5, "electronic_energy_to_part_the_unrelaxed_fragments_kJ_per_mol": 480, "their_relaxation_afterwards_kJ_per_mol": {"the rest": -26, "the ligand": -4}}, "ceilings_on_the_rate": {"method": "A rough ceiling, as no path was searched: the equilibrium constant, times the rate at which the two products would rejoin if every collision of hard spheres 5 Å across did so, and at most kT/h. A barrier to rejoining, a change of spin or the need to line up makes the real rate lower, perhaps by powers of ten. It's the forward rate alone, in the high-pressure limit, so a small molecule at a reactor's pressure can be far slower, and a surface far faster. The rates aren't checked against measurements, and an error of 10 kJ/mol changes one 8-fold at 300 °C. The methods share their entropies, whose error can be tenfold too, and isn't in the spread.", "200 °C": {"log10_of_the_rate_per_s": {"ωB97M-V": -29.0, "PBE0-D3(BJ)": -29.7, "r²SCAN-D4": -32.5, "ωB97M(2)": -32.5, "CCSD(T)": -33.1}, "spread_across_methods_in_powers_of_ten": 4.1, "in_ωB97M-V": {"set_by": "the products' parting", "ΔH_kJ_per_mol": 432, "log10_of_the_prefactor_of_exp(−ΔH/RT)_per_s": 18.6}}, "300 °C": {"log10_of_the_rate_per_s": {"ωB97M-V": -20.6, "PBE0-D3(BJ)": -21.2, "r²SCAN-D4": -23.6, "ωB97M(2)": -23.5, "CCSD(T)": -24.1}, "spread_across_methods_in_powers_of_ten": 3.4, "in_ωB97M-V": {"set_by": "the products' parting", "ΔH_kJ_per_mol": 430, "log10_of_the_prefactor_of_exp(−ΔH/RT)_per_s": 18.6}}, "400 °C": {"log10_of_the_rate_per_s": {"ωB97M-V": -14.8, "PBE0-D3(BJ)": -15.3, "r²SCAN-D4": -17.3, "ωB97M(2)": -17.2, "CCSD(T)": -17.7}, "spread_across_methods_in_powers_of_ten": 2.9, "in_ωB97M-V": {"set_by": "the products' parting", "ΔH_kJ_per_mol": 429, "log10_of_the_prefactor_of_exp(−ΔH/RT)_per_s": 18.5}}}, "species": [{"species": "TiCl3(OSiH3)", "name": "trichloro(siloxo)titanium", "formula": "H3Cl3OSiTi", "spin": "singlet", "starts_relaxed": {"by the learned potential": 16, "by DFT, until clearly higher": 2}, "in_PBE0-D3(BJ)": {"bonds_to_the_centre": [{"ligand": "Cl", "count": 3, "distances_Å": {"Ti–Cl": 2.181}, "bond_order": 1.02, "relaxed_force_constant_N_per_m": 254, "ligand's_intrinsic_charge_e": -0.34}, {"ligand": "OSiH3", "count": 1, "distances_Å": {"Ti–O": 1.742}, "bond_order": 1.13, "relaxed_force_constant_N_per_m": 472, "ligand's_intrinsic_charge_e": -0.26}], "angles_degrees": {"Cl–Ti–Cl": [110], "Cl–Ti–O": [109]}, "centre's_charge_e": {"intrinsic": 1.28, "Bader": 2.15}, "dipole_moment_D": 2.43, "highest_filled_level_eV": -9.26, "orbital_gap_eV": 6.13, "zero_point_energy_kJ_per_mol": 88.6, "entropy_at_298_K_J_per_mol_K": 416, "strongest_harmonic_infrared_bands_[cm⁻¹,km/mol]": [[501, 302], [937, 842], [947, 113], [1063, 468], [2249, 183]], "atoms_Å": "Ti 0.000 0.000 0.000; Cl 1.663 0.203 1.397; Cl -1.268 1.772 0.079; Cl -1.169 -1.780 0.471; Si 1.200 -0.290 -3.166; O 0.635 -0.157 -1.614; H 0.681 0.856 -3.947; H 2.680 -0.268 -3.123; H 0.711 -1.570 -3.727"}}, {"species": "TiCl3", "name": "titanium trichloride", "formula": "Cl3Ti", "spin": "doublet", "⟨S²⟩_in_ωB97M-V": 0.753, "starts_relaxed": {"by the learned potential": 16, "by DFT, until clearly higher": 5}, "in_PBE0-D3(BJ)": {"bonds_to_the_centre": [{"ligand": "Cl", "count": 3, "distances_Å": {"Ti–Cl": 2.19}, "bond_order": 0.99, "relaxed_force_constant_N_per_m": 248, "ligand's_intrinsic_charge_e": -0.4}], "angles_degrees": {"Cl–Ti–Cl": [120]}, "centre's_charge_e": {"intrinsic": 1.18, "Bader": 1.81}, "centre's_intrinsic_spin_population": 1.08, "dipole_moment_D": 0.0, "highest_filled_level_eV": -7.67, "orbital_gap_eV": 4.49, "zero_point_energy_kJ_per_mol": 9.9, "entropy_at_298_K_J_per_mol_K": 333, "strongest_harmonic_infrared_bands_[cm⁻¹,km/mol]": [[503, 340]], "atoms_Å": "Ti 0.000 0.000 0.000; Cl 0.498 -2.129 0.122; Cl -1.982 0.623 -0.694; Cl 1.484 1.506 0.572"}}, {"species": "OSiH3", "name": "siloxyl radical", "formula": "H3OSi", "smiles": "[O][SiH3]", "spin": "doublet", "⟨S²⟩_in_ωB97M-V": 0.754}], "notes_on_the_results": {"doubts": ["ωB97M-V's reaction energy is 37 kJ/mol below CCSD(T)'s 481 (both electronic), so the main value is unsure."]}, "run_times": ["search over shapes, conformers and spins, with the learned potential OrbMol-v2, 3 runs (4 to 9 atoms): 13 to 31 s each on 4 vCPUs (AMD EPYC).", "PBE0-D3(BJ) relaxations and vibrations, in the DFT code, 3 runs (4 to 9 atoms): 57 to 342 s each on 4 vCPUs (AMD EPYC).", "single points in four functionals, with PBE0's charges and bond orders, in the DFT code, 3 runs (4 to 9 atoms): 24 to 85 s each on 4 vCPUs (AMD EPYC).", "CCSD(T) in a triple-zeta basis, and MP2 in a quadruple-zeta one, in the DFT code (9 atoms): 74 s on 16 vCPUs (AMD EPYC).", "CCSD(T) in a triple-zeta basis, and MP2 in a quadruple-zeta one, in the DFT code (4 atoms): 104 s on 8 vCPUs (AMD EPYC).", "CCSD(T) in a triple-zeta basis, and MP2 in a quadruple-zeta one, in the DFT code (5 atoms): 19 s on 4 vCPUs (AMD EPYC).", "PBE0-D3(BJ) single points of the two unrelaxed fragments, in the DFT code (4 atoms): 13 s on 4 vCPUs (AMD EPYC)."]}